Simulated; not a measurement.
{"formula": "La2Au2Ga", "space_group": "P4/mbm", "property": "optical response and colour of a metal", "method": {"name": "r²SCAN", "program": "dft", "known_error": "In our tests on 21 metals, its reflectance near 633 nm missed the measured one by 4 percentage points in the median, but by 19 to 28 in copper, TiN and AuAl₂, and in an earlier test by 38 in VN."}, "notes": ["The spectrum is that of independent particles, without local fields or spin–orbit coupling. The free electrons' damping isn't calculated, but taken as 0.1 eV. The transitions between bands are smeared by 0.1 eV, and their lifetimes, which would smooth peaks and dips, are left out.", "A reflectance is a flat surface's at normal incidence, and the colour is that of its mirror reflection in daylight. They and ε are means over polarisations. The film is free-standing and has that mean ε, and the sunlight is AM1.5G. The sphere is far smaller than the wavelength, and a value for a range is a mean over photon energy. The dip is the lowest clear local minimum from 390 to 750 nm, and its place is only rough.", "r²SCAN puts the filled d bands of Au too high, so any transitions from them begin too low, in a true metal by some tenths of an eV. r²SCAN misplaces the f levels of La, so the transitions from or to them are unreliable.", "The lowest plasmon is taken as the first energy at which ε₁ rises through zero with an ε₂ under 2, or under 5 if that zero is sharp. The strongest peak of energy loss can lie far higher. Over 8 eV ε₁ often grazes zero, so the plasmon can be many eV wide, and another zero could have counted. Its energy hasn't been tested against measurement."], "values": {"unscreened_plasma_energy_of_free_electrons_eV": 3.88, "least_unscreened_plasma_energy_over_polarisations_eV": 3.5, "polarisation_of_plasmon_and_onset": "along c", "lowest_plasmon_eV": 12.55, "interband_onset_eV": null, "reflectance_percent": {"450 nm": 43, "550 nm": 56, "633 nm": 61, "650 nm": 61}, "permittivity_at_633_nm": {"ε1": -7.1, "ε2": 17}, "dip_in_reflectance": {"wavelength_nm": 430, "reflectance_percent": 42}, "interband_ε2": {"0.5 eV": 65, "0.75 eV": 46, "1 eV": 41, "1.25 eV": 32, "1.5 eV": 23, "2 eV": 16, "3 eV": 11, "5 eV": 4.9}, "plasmonic_quality_−ε1/ε2_at_633_nm": 0.42, "colour_CIELAB": {"L*": 80, "a*": 0, "b*": 13, "C*": 13}, "sunlight_absorbed_by_an_opaque_piece_percent": 39, "daylight_through_a_10_nm_film_percent": 32, "width_of_hyperbolic_range_eV": 0.0, "absorption_of_a_small_sphere_in_water_um2_per_um3": {"400 to 700 nm": 22, "700 to 1350 nm": 5.2}, "mean_interband_ε2_from_800_to_2500_nm": 39}, "structure": {"cell": {"a": 8.016, "c": 4.017}, "sites": [["La", "4g", 0.1773, 0.6773, 0], ["Au", "4h", 0.3733, 0.8733, 0.5], ["Ga", "2b", 0, 0, 0.5]], "relaxed_in": "r²SCAN", "starting_structure": "a calculated one from the Alexandria database"}, "ground_state": {"method": "r²SCAN", "program": "dft", "energy_above_hull_meV_per_atom": 104, "magnetic_order": "none"}, "notes_on_the_results": {"notes": ["The free electrons' plasma energy is 3.88 eV (3.5 across c and 4.6 along c). The plasmon is given for light polarised along c, where the crystal conducts best. That polarisation's ε₁ first rises through zero at 2.68 eV, but with an ε₂ of 6.9 that is too damped to count as a plasmon. The lowest zero that is sharp, or has little loss, is the plasmon at 12.55 eV.", "For light polarised along c, the ε₂ of the transitions between bands is already over 1 at 0.3 eV, the lowest energy that is looked at, so no onset is given. A clear window, in which it stays under 1 just above the plasmon, is looked for only where the plasmon lies under 5 eV.", "At 633 nm, depending on the polarisation, it reflects 61% across c and 59% along c, a contrast of 2 points.", "Between 0.5 and 5 eV, a small sphere of it in water absorbs with its most prominent peak at 4.96 eV, where its cross-section for each volume is 92 μm² per μm³ and ε is −1.9 + 4.4i for the polarisation that absorbs most. The sphere's plasmon needs ε₁ near −3.5 and a small ε₂.", "From 2.69 eV to 3.73 eV, ε₁ is negative for one polarisation and positive for another, and that is the widest of several such stretches. But to count as hyperbolic it has to be larger in size than ε₂ in both, and no such range is 0.05 eV wide. Within that stretch it comes nearest at 3.50 eV, where ε is −3.5 + 11i across c and 3.5 + 11i along c."]}, "run_times": {"this_property": ["r²SCAN single point with independent-particle optics (10 atoms, 224 k-points, 112-point k-mesh for the optics, 196 bands, k·p interpolation between the k-points): 1.8 min on 4 vCPUs (AMD EPYC)."]}}